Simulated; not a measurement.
{"formula": "La12Co6Ag", "space_group": "Im-3", "property": "magnetic ground state among collinear orders", "method": {"name": "r²SCAN", "program": "dft", "known_error": "On metals of V to Ni other than oxides and halides in our tests, it told rightly whether a magnet has a net moment or is an antiferromagnet in 82 of 96, made strong magnets' net moments 14% too large on average, and gave moments to 13 of 22 that have no magnetic order. Its competing phases and elements may have used any of our builds. Put on one zero, their energies agreed within 0.13 meV per atom in nine of ten, but about one magnetic run in fifty ended in another state."}, "notes": ["The moments are spins alone, and a site's is that within a sphere whose radius is about 0.4 of its atom's shortest bond.", "Moments that are too large can reverse the polarisation's sign, as they do in iron.", "r²SCAN puts the magnetic metals Cr, Fe and Co too low in energy beside many of their compounds, so one that has been made can seem unstable, most of all where that element is among its competing phases.", "In our tests r²SCAN made most magnetic metals' net moments too large, a few by over half. A weak moment can be several times too large, and even a large one may not be real."], "caution": "Some of these results are doubtful; see the notes after them.", "values": {"magnetic_order": "ferrimagnetic", "kind_of_order_is_decided_in_this_method": true, "net_moment_μB_per_formula_unit": 0.67, "magnetisation_T": 0.015, "site_moments_μB": {"La": [0.0, -0.07], "Co": [0.86, -0.96]}, "spin_polarisation_at_fermi_level_percent": -3, "list_of_orders": [{"order": "the ground state's order (spins opposed in 2/3 of the Co–Co pairs at 4.10 Å and 2/3 at 6.52 Å)", "energy_meV_per_magnetic_atom": -17.8}, {"order": "spins opposed in 1/3 of the Co–Co pairs at 4.10 Å and 2/3 at 6.52 Å", "energy_meV_per_magnetic_atom": -13.2}, {"order": "spins opposed in all of the Co–Co pairs at 4.10 Å and half at 6.52 Å (0.8 μB on only 2/3 of the Co)", "energy_meV_per_magnetic_atom": -8.6}, {"order": "spins opposed in all of the Co–Co pairs at 4.10 Å and all at 6.52 Å (0.9 μB on only 2/3 of the Co)", "energy_meV_per_magnetic_atom": -8.1}, {"order": "parallel spins (0.7 μB on Co)", "energy_meV_per_magnetic_atom": 0}]}, "structure": {"cell": {"a": 10.163}, "sites": [["La", "24g", 0, 0.193, 0.31], ["Co", "12e", 0.1115, 0, 0.5], ["Ag", "2a", 0, 0, 0]], "relaxed_in": "r²SCAN", "starting_structure": "a calculated one from the Alexandria database"}, "ground_state": {"method": "r²SCAN", "program": "dft", "energy_above_hull_meV_per_atom": 61}, "notes_on_the_results": {"notes": ["By their coarse meshes of k-points, the list's energies can be several meV off.", "The polarisation is averaged over about 0.1 eV, and is negative since it favours the minority spin.", "Spins are parallel out to 2.27 Å, and opposed in 2/3 of the Co–Co pairs at 4.11 Å.", "This is the lowest state found from 11 collinear starts. The list's distances and energies, per Co, are from rougher runs with fewer k-points, on the structure relaxed from parallel spins. With the two compared states relaxed and with the full k-points, this state lies 18.3 meV per Co below parallel spins. The list leaves out further states, from −4.4 up.", "By our own fit to the orders' energies, the couplings compete. So a non-collinear order, which this search leaves out, is likely to be lower.", "In its magnetic order, a distortion strains the crystal by up to 0.3% and shifts atoms by up to 0.01 Å, which is averaged out in the structure that is given."]}}